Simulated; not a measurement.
{"formula": "Pd2CrO6", "space_group": "P-1", "property": "surface energy and band edges", "of": {"face": "(0 1 -1)", "termination": "3 O, with Pd2Cr at 0.96 Å beneath it as cut"}, "method": {"name": "r²SCAN+rVV10 on a slab, with HSE06 for the band edges that are marked so", "program": "dft", "known_error": "Magnets with a gap are untested, and on ten faces of other crystals ionisation energies were on average 0.8 eV too low in r²SCAN and 0.4 eV off in HSE06, and up to 1.7 and 1.1 too low."}, "notes": ["The slab was started in the crystal's magnetic order, and no other was tried at the face.", "Layers, chains or molecules can stay where the learned potential left them, with forces under the limit, so the outer atoms' moves are unsure.", "The moments are sizes, for each element's outermost atoms, however deep those lie. Each is within a sphere whose radius is about 0.4 of its atom's shortest bond, so a change in that bond at the face changes the value by that alone.", "The cut breaks no bond between nearest neighbours.", "The slab's atoms weren't shaken in DFT, so any distortion that orders the orbitals at the face may have been missed. In our tests with a U on six faces whose ions have a choice of orbitals, shaking lowered two surface energies, by 12 and 23%.", "The slab is bare and stoichiometric. A learned potential (PET-OMat) chose its cut and starting positions, from which r²SCAN+rVV10 relaxed it, with its middle held. A reconstruction may have been missed.", "The remaining notes are on the crystal's structure and ground state.", "The crystal's structure is within 0.1 Å of space group C2/m.", "Without a U, the gap in r²SCAN+rVV10 of a compound with moments on an open d shell can be several times too narrow.", "r²SCAN+rVV10 can choose the wrong magnetic order, or give one to a crystal that really has none."], "caution": "The crystal's structure or ground state is in some doubt; see the notes after the results.", "values": {"surface_energy_J_per_m2": 0.22, "cleavage_energy_meV_per_A2": 27.1, "ionisation_energy_eV": 7.75, "electron_affinity_eV": 7.58, "ionisation_energy_hse06_eV": 8.78, "electron_affinity_hse06_eV": 7.23, "gap_at_face_eV": 0.17, "tensile_surface_stress_averaged_over_directions_N_per_m": 0.3, "outer_atoms_move_out_from_slab_middle_A": {"O": 0.01}, "moment_within_spheres_of_topmost_atoms_μB": {"Cr": 1.77}, "their_moment_within_spheres_in_the_crystal_μB": {"Cr": 1.78}}, "structure": {"cell": {"a": 2.981, "b": 5.527, "c": 6.3, "alpha": 95.58, "beta": 103.65, "gamma": 90.69}, "sites": [["Pd", "2i", 0.3386, 0.669, 0.6703], ["Cr", "1a", 0, 0, 0], ["O", "2i", 0.1475, 0.0892, 0.3124], ["O", "2i", 0.1744, 0.5736, 0.3447], ["O", "2i", 0.5022, 0.778, 0.9926]], "relaxed_in": "r²SCAN+rVV10", "starting_structure": "a calculated one from the Alexandria database", "slab": {"atoms": 45, "thickness_A": 21.5, "surface_cell": {"a": 2.98, "b": 7.94, "gamma": 100.4}}}, "ground_state": {"method": "r²SCAN+rVV10", "program": "dft", "energy_above_hull_meV_per_atom": 127, "magnetic_order": "ferromagnetic", "kind_of_order_is_decided_in_this_method": false}, "notes_on_the_results": {"notes": ["The remaining notes are on the crystal's structure and ground state.", "The magnetic order is undecided, since the lowest states are too close to rank with confidence.", "The gap depends on the order: in r²SCAN+rVV10 and on the same k-points, another state, with opposed spins and no net moment, has a gap that is 0.10 eV wider."]}, "run_times": {"this_property": ["The learned potential PET-OMat, first guess at the structure, which DFT may not use (9 atoms): 12 s on 4 vCPUs (AMD EPYC).", "The learned potential PET-OMat, screening and relaxations of candidate slabs (at most 96 atoms, 16 faces): 4.1 min on 16 vCPUs (AMD EPYC).", "r²SCAN+rVV10 relaxation in a fixed cell, 2 runs (24 k-points, spin-polarised, cell with vacuum): 36 s (27 atoms, 4 steps) and 81 s (45 atoms, 2 steps) on 16 vCPUs (Intel Xeon).", "r²SCAN+rVV10 single point, 4 runs (spin-polarised): from 18 s (9 atoms, 320 k-points) to 85 s (45 atoms, 40 k-points, cell with vacuum) on 16 vCPUs (Intel Xeon), summing to 3.1 min.", "r²SCAN+rVV10 single point with band energies, 2 runs (spin-polarised): 10 s (9 atoms, 216 k-points, bands at 1 k-point) and 3.8 min (45 atoms, 40 k-points, bands at 47 k-points, cell with vacuum) on 16 vCPUs (Intel Xeon).", "r²SCAN+rVV10 single point with band energies (9 atoms, 72 k-points, bands at 1 k-point, spin-polarised): 7 s on 4 vCPUs (AMD EPYC).", "HSE06 single point with band energies (9 atoms, 72 k-points, bands at 9 k-points, spin-polarised): 35 s on 16 vCPUs (AMD EPYC).", "HSE06 single point (27 atoms, 18 k-points, spin-polarised, cell with vacuum): 2.3 min on 16 vCPUs (AMD EPYC).", "Together these used 4.3 vCPU-hours."]}}